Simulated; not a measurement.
{"formula": "Sr3Ga3TaSi2O14", "space_group": "P321", "property": "relaxed structure and ground state", "method": {"name": "B3LYP", "program": "dft", "in_general": "The crystal is relaxed with density functional theory in a plane-wave PAW code, using B3LYP, a hybrid functional that was fitted to molecules, with a fifth of exact exchange, with spin. DFT starts from a learned potential's guess (PET-MAD or PET-OMat) where that lies near the starting structure, and from the starting structure too where the guess goes far. A few collinear magnetic orders are tried wherever a moment survives, and the relaxation keeps the starting symmetry unless such an order lowers it. All this is at 0 K, for perfectly ordered crystals, without zero-point energy, spin–orbit coupling, a Hubbard U or long-range dispersion forces. Here r²SCAN relaxes each crystal first and searches its magnetic orders. B3LYP then relaxes it again on a coarser k-mesh, and its energy is corrected to the usual mesh by the change that r²SCAN shows between the two. In HSE06, where we tested it, that leaves an error of about 2 meV per atom in an insulator, and up to 20 in a metal. Where both functionals give a crystal no moments and a gap of over 0.15 eV, and r²SCAN shows that the coarser mesh displaces its structure, that is corrected in the same way."}, "structure": {"cell": {"a": 8.413, "c": 5.113}, "sites": [["Sr", "3e", 0.4248, 0, 0], ["Ga", "3f", 0.7418, 0, 0.5], ["Ta", "1a", 0, 0, 0], ["Si", "2d", "1/3", "2/3", 0.5348], ["O", "2d", "1/3", "2/3", 0.2227], ["O", "6g", 0.099, 0.2207, 0.2299], ["O", "6g", 0.1655, 0.6875, 0.666]], "relaxed_in": "B3LYP", "starting_structure": "a measured one from the Crystallography Open Database", "before_relaxation": {"space_group": "P321", "cell": {"a": 8.293, "c": 5.078}, "sites": [["Sr", "3e", 0.4292, 0, 0], ["Ga", "3f", 0.7464, 0, 0.5], ["Ta", "1a", 0, 0, 0], ["Si", "2d", "1/3", "2/3", 0.5341], ["O", "2d", "1/3", "2/3", 0.219], ["O", "6g", 0.0945, 0.2208, 0.2307], ["O", "6g", 0.1675, 0.6933, 0.669]]}}, "values": {"volume_Å3_per_atom": 13.63, "density_g_per_cm3": 4.94, "formation_energy_eV_per_atom": -2.916, "band_gap_eV": 5.96, "least_direct_gap_eV": 6.04, "magnetic_order": "none"}, "measured": ["Measured at an unlisted temperature: a = 8.293 Å and c = 5.078 Å (Takeda et al., Materials Research Bulletin 35, 245, 2000; COD 1526739). The relaxed volume is 3.6% larger. In the measured cell, the relaxed fractional coordinates put every atom within 0.05 Å of its measured place."], "notes_on_the_results": {"notes": ["Relaxed Sr₃Ga₃TaSi₂O₁₄: space group P321, 23 atoms in the primitive cell, 13.63 Å³ per atom, 4.94 g/cm³", "Neighbours: Sr has 8 O at 2.54 to 2.97 Å. Ga has 4 O (2 at 1.84 and 2 at 1.87 Å) [GaO₄ tetrahedron, angles 104 to 127°]. Ta has 6 O at 1.99 Å [TaO₆ octahedron, angles 88 to 95°]. Si has 4 O (1 at 1.60 and 3 at 1.65 Å) [SiO₄ tetrahedron, angles 105 to 114°]. O1 has 1 Si at 1.60 Å and 3 Sr at 2.76 Å. O2 has 1 Ga at 1.84 Å, 1 Ta at 1.99 Å (Ga–O–Ta 122°) and 1 Sr at 2.54 Å. O3 has 1 Si at 1.65 Å, 1 Ga at 1.87 Å (Si–O–Ga 128°) and 2 Sr at 2.58 and 2.97 Å. The shortest Ga–Si distance is 3.17 Å, Ga–Ta 3.35 Å, Sr–Si 3.46 Å, Sr–Ta 3.57 Å, Sr–Ga 3.69 Å and Ga–Ga 3.76 Å.", "Formation energy: −2.916 eV per atom, from fcc Sr (space group Fm-3m), α-Ga (space group Cmce), bcc Ta (space group Im-3m), Si (space group Fd-3m) and O₂ molecules.", "Magnetism: no moments.", "r²SCAN had relaxed the crystal to 13.19 Å³ per atom.", "Band gap (B3LYP): 5.96 eV, indirect, from a point near k = (0, 0, 0.33) to Γ. The least direct gap is 6.04 eV, at Γ. On this structure r²SCAN's gap is 4.54 eV, and its least direct gap is 4.62 eV. Here k is in the reciprocal axes of the conventional cell."]}, "run_times": {"this_calculation": ["r²SCAN single point, 3 runs (23 atoms): from 11 s (9 k-points) to 42 s (180 k-points) on 4 vCPUs (Intel Xeon), summing to 86 s.", "r²SCAN single point (23 atoms, 180 k-points): 8 s on 16 vCPUs (AMD EPYC).", "r²SCAN relaxation (23 atoms, 36 k-points, 5 steps): 29 s on 4 vCPUs (Intel Xeon 6975P-C).", "B3LYP relaxation (23 atoms, 9 k-points, 6 steps): 50 s on 16 vCPUs (AMD EPYC).", "r²SCAN single point with band energies, 2 runs (23 atoms, 36 k-points): 7 s (bands at 32 k-points) and 24 s (bands at 58 k-points) on 16 vCPUs (AMD EPYC).", "B3LYP single point with band energies (23 atoms, 36 k-points, bands at 4 k-points): 38 s on 16 vCPUs (AMD EPYC).", "Together these used 42 vCPU-minutes."]}}